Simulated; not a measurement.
{"formula": "SrCa2Sc6O12", "space_group": "P-3", "property": "band gap", "method": {"name": "HSE06, without phonons or spin–orbit coupling, but for the values that name the coupling", "program": "dft"}, "structure": {"cell": {"a": 9.632, "c": 3.164}, "sites": [["Sr", "1a", 0, 0, 0], ["Ca", "2d", "1/3", "2/3", 0.2483], ["Sc", "6g", 0.002, 0.3501, 0.2552], ["O", "6g", 0.1078, 0.8099, 0.2467], ["O", "6g", 0.1275, 0.525, 0.7498]], "relaxed_in": "r²SCAN", "starting_structure": "a calculated one from the Materials Project"}, "values": {"band_gap_eV": 4.55, "gap_type": "direct", "valence_top_at": "Γ", "conduction_bottom_at": "Γ", "least_direct_gap_eV": 4.55, "band_gap_with_spin_orbit_eV": 4.54}, "ground_state": {"method": "r²SCAN", "program": "dft", "energy_above_hull_meV_per_atom": 30, "band_gap_eV": 3.52, "magnetic_order": "none"}, "notes_on_the_results": {"notes": ["The gap with spin–orbit coupling is HSE06's, less the 0.01 eV that the coupling takes from the gap in r²SCAN on this structure."], "on_the_method": {"known_error": "In our tests on crystals other than halides to which it gave 4 to 6 eV, HSE06 missed 14 measured band gaps by 0.4 eV on average, nearly always too narrow, and 28 edges of absorption by as much, either way."}}, "run_times": {"this_property": ["HSE06 single point with band energies (21 atoms, 24 k-points, bands at 1 k-point): 29 s on 16 vCPUs (AMD EPYC).", "r²SCAN+SOC single point with band energies (21 atoms, 45 k-points, with a search for the band edges over many further k-points): 29 s on 16 vCPUs (AMD EPYC).", "Together these used 15 vCPU-minutes.", "Of these, the runs added for a study of the band edges with spin–orbit coupling (methods run: r²SCAN+SOC) used 7.7 vCPU-minutes.", "A calculation may also rest on runs that weren't added for it."]}}